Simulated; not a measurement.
{"formula": "MnPt5", "space_group": "Cmmm", "property": "orbital make-up of the electronic states", "method": {"name": "r²SCAN, with Löwdin's projections of the states", "program": "our DFT code", "known_error": "In our tests on 61 crystals, our DFT code and VASP agreed within 0.05 eV on a centre and 1 point on a share nine times in ten, but another choice of orbitals often changes a share by 10 to 60% of itself, and typically moves a centre by 0.1 eV, or by 0.3 for an early metal's d and 0.7 for a metal's p."}, "notes": ["Our DFT code projects the states on free atoms' orbitals, made orthogonal by Löwdin's method, and our own script averages over energy, so counts and shares are approximate.", "A shell's centre is the mean energy of the middle 80% of its filled states, over all its element's atoms, and its marks are the means around their 10% and 90% points. Its count includes its share of the bonds, so a formally empty shell has one too.", "Energies are from the Fermi level, and states are counted down to −12 eV. A shell may have gaps between its marks, so its centre is a mean and needn't be a level. Weight in a distant band can pull a mark far out, and the centre too.", "Densities of states are of both spins, and are converged to about 5%, except beside narrow peaks and in dips. Those at the Fermi level are averaged over about 0.1 eV, so beside a steep edge they take in its tail.", "The rest of the states lies in shells that aren't named, such as most elements' outer s, or in no orbital, as between the atoms. Most metals' empty p shells aren't projected on, so their neighbours' counts and shares take in part of that weight.", "These states are calculated without spin–orbit coupling, which would split Pt 5d.", "The remaining notes are on the crystal's structure and ground state.", "r²SCAN can give a metal moments that are too large, or that the real one lacks, and can choose the wrong order."], "structure": {"cell": {"a": 3.907, "b": 11.85, "c": 3.913}, "sites": [["Mn", "2a", 0, 0, 0], ["Pt", "2c", 0.5, 0, 0.5], ["Pt", "4i", 0, 0.3394, 0], ["Pt", "4j", 0, 0.1672, 0.5]], "relaxed_in": "r²SCAN", "starting_structure": "a calculated one from the Alexandria database"}, "values": {"filled_shells": {"Mn 3d": {"electrons_per_atom": 5.5, "centre_eV": -2.83, "lower_mark_eV": -5.2, "upper_mark_eV": -0.9}, "Pt 5d": {"electrons_per_atom": 9.0, "centre_eV": -3.42, "lower_mark_eV": -6.0, "upper_mark_eV": -0.8}}, "states_at_the_fermi_level_per_eV_per_atom": 0.77, "mean_states_per_eV_per_atom_in_ranges_from_the_fermi_level": {"−1.5 to 0 eV": 1.17, "−0.3 to 0 eV": 0.81, "0 to 0.3 eV": 0.74, "0 to 1.5 eV": 0.46}, "shares_at_the_fermi_level_percent": {"Pt 5d": 88, "Mn 3d": 3, "the rest": 8}, "states_at_the_fermi_level_per_eV_per_atom_of_its_element": {"Mn 3d": 0.16, "Pt 5d": 0.82}}, "ground_state": {"method": "r²SCAN", "program": "our DFT code", "energy_above_hull_meV_per_atom": 0, "magnetic_order": "ferromagnetic"}, "notes_on_the_results": {"notes": ["Within 1.5 eV of the Fermi level the density of states, per eV and atom and averaged over about 0.1 eV, is highest (1.43) at −0.75 eV. Within 1.5 eV of the Fermi level it is lowest (0.28) at +1.25 eV."]}, "run_times": {"this_property": ["Our DFT code, r²SCAN single point with density of states (6 atoms, 900 k-points, 5,508-point k-mesh for the density of states, spin-polarised): 46 s on 16 vCPUs (AMD EPYC)."]}}